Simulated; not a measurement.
{"subject": "a clean grain boundary", "material": "Nb (bcc)", "boundary": "Σ25 (430)[001] symmetric tilt boundary", "method": "Plane-wave PAW DFT in our DFT code, at 0 K, without vibrations or spin–orbit coupling. The cell is a periodic bicrystal of 80 atoms, with two equivalent boundaries about 13 Å apart. r²SCAN relaxed its atoms (to 0.01 eV/Å, from a shaken start in place of the program's test for saddles) and its third vector, with the other two held at r²SCAN's bulk lattice. The boundary's energy is the bicrystal's excess over the perfect crystal, on the same k-points in the plane. The work of separation is the energy to part one boundary into two faces in the same repeat, so it has no plastic work and no larger reconstruction. The faces are as the cut leaves them, and may keep part of the boundary. r²SCAN relaxed the faces on a coarser mesh, and their energy is on the bicrystal's. The values in PBEsol and RPBE are single points on r²SCAN's structures, scaled evenly to each method's own bulk volume. The bicrystal's mesh has 64 k-points, a Gaussian smearing of 0.15 eV is extrapolated to none, and the smooth cutoff's middle is 450 eV in r²SCAN, 450 eV in PBEsol and 450 eV in RPBE. The search for lower electronic states was on for these energies.", "search": "Potentials only proposed the structures. 990 trials, many with annealing, varied the grains' slide and the boundary's number of atoms, in repeats of up to 2 coincidence cells. Most ran on the learned potential NEP89, and the learned potential PET-MAD ranked the best. The first two searches, which were independent, ended on the same energy. r²SCAN relaxed 4 candidates, and this is the lowest that ended soundly, or the simplest within 0.003 J/m² plus 0.7% of it. The cut is the weakest that the potential found among 70 flat and wavy ones.", "lab_check": "This sort missed its lab check, of clean boundaries in metals. The median of three of our higher-energy boundaries stood for a polycrystal. The energies were measured hot, and ours are at 0 K. Works of separation are unchecked.", "our_tests": "These are of samples from all our crystals. Of 62 boundaries searched again, about three times as long and from other seeds, 4 fell by 3 to 5% in energy and no other by over 1%. In 30, grains 1.7 times as thick changed the energy by 1.3% on average (at most 6.5%), and the excess volume by 0.03 Å (10% of its mean). Relaxing 13 again, with no symmetry and the program's own tolerances and test for saddles, left 12 within 0.5%, while one grain of the other transformed. On six, VASP's r²SCAN was within 3% of our DFT code's in the work of separation, and in the energy within 4%, or 0.003 J/m² for a twin of 0.02.", "doubts": ["Some of these results are doubtful; see the notes after them."], "geometry": {"relation": "The upper grain is the lower one turned by 180° about the boundary's normal.", "disorientation_deg": 16.3, "lower_grain's_directions": {"x": "[001]", "y": "[3-40]"}, "r²SCAN_lattice_constants_A": [3.303, 3.303, 3.303], "in_series": ["symmetric tilt about [001], at 73.7° (the tilt angle, which is 0° on (100))"]}, "boundary_energy_J_m2": {"r²SCAN": 0.705, "PBEsol": 0.775, "RPBE": 0.701}, "work_of_separation_J_m2": {"r²SCAN": 3.91, "PBEsol": 4.09, "RPBE": 3.35}, "agreement": "The methods agree on the sign of the boundary's energy, and span 10% of r²SCAN's value. The methods agree on the sign of the work of separation, and span 19% of r²SCAN's value.", "r²SCAN_plain_faces": {"about": "r²SCAN relaxed the perfect crystal's slab, 14 Å thick or more and in its smallest repeat, at the flat cut on this plane that the potential found weakest. Where the grains' planes differ, it's the mean of their two slabs. The work to those faces is the work of that cleaving less the boundary's energy.", "work_of_cleaving_the_perfect_crystal_J_m2": 4.61, "work_of_separation_to_those_faces_J_m2": 3.91}, "r²SCAN_form": {"about": "A bond joins atoms within 3.99 Å. An atom is disturbed if its nearest shells, of twelve or more atoms, lie, as a root mean square, over a tenth of the shortest bond from their places in either grain. A hole's radius is the distance from its middle to the nearest nucleus. Counts are for one boundary.", "excess_volume_A3_per_A2": 0.13, "repeat_in_coincidence_cells": 1, "repeat's_area_A2": 54.6, "the_boundary's_plane_is": "no mirror or glide plane", "disturbed_atoms_per_nm2": 25.7, "net_bonds_missing_per_nm2": 0.0, "bonds_cut_in_separation_per_nm2": 51.3, "shortest_distances_A": {"bicrystal": {"Nb–Nb": 2.57}, "bulk": {"Nb–Nb": 2.86}}, "roomiest_hole's_radius_A": {"bicrystal": 2.07, "bulk": 1.85}}, "r²SCAN_sites": {"about": "The 12 most disturbed of the boundary's unlike sites, and then the bulk's.", "columns": ["element", "height_over_the_boundary_A", "in_each_repeat", "bonds", "shortest_bond_A", "mean_bond_A", "voronoi_volume_A3", "bader_charge_e"], "rows": [["Nb", -0.52, 1, 14, 2.57, 3.11, 18.0, -0.12], ["Nb", 0.63, 1, 14, 2.57, 3.11, 18.0, -0.11], ["Nb", -1.58, 1, 13, 2.57, 3.02, 17.8, -0.07], ["Nb", -0.69, 1, 15, 2.75, 3.2, 19.9, 0.07], ["Nb", 1.66, 1, 13, 2.57, 3.01, 17.6, -0.09], ["Nb", 0.82, 1, 15, 2.77, 3.18, 19.7, 0.09], ["Nb", -2.69, 1, 13, 2.58, 3.01, 17.6, -0.08], ["Nb", -1.89, 1, 15, 2.8, 3.18, 19.6, 0.09], ["Nb", 2.04, 1, 15, 2.74, 3.19, 19.7, 0.07], ["Nb", 2.82, 1, 13, 2.59, 3.01, 17.7, -0.06], ["Nb", 0.66, 1, 14, 2.74, 3.06, 18.0, -0.01], ["Nb", -0.54, 1, 14, 2.73, 3.05, 17.9, 0.0], ["Nb", "bulk", null, 14, 2.86, 3.05, 18.0, 0.0]]}, "r²SCAN_other_forms": [{"repeat_in_coincidence_cells": 1, "boundary_energy_J_m2": 0.745, "excess_volume_A3_per_A2": 0.14}, {"repeat_in_coincidence_cells": 1, "boundary_energy_J_m2": 0.75, "excess_volume_A3_per_A2": 0.14}], "r²SCAN_structure": {"about": "The relaxed bicrystal, in Cartesian Å. One boundary lies at z = 13.34, and the other at about 0.", "cell": [[3.303, 0.0, 0.0], [0.0, 16.517, 0.0], [0.0, 0.0, 26.689]], "atoms": ["Nb 1.70 0.70 0.63", "Nb 0.05 3.10 0.66", "Nb 1.76 5.36 0.82", "Nb 0.56 7.77 1.66", "Nb 2.34 10.17 1.74", "Nb 0.74 12.48 1.87", "Nb 2.34 14.70 2.04", "Nb 0.34 0.53 2.82", "Nb 1.90 2.87 2.98", "Nb 0.28 5.11 3.28", "Nb 2.11 7.46 3.79", "Nb 0.58 9.90 4.05", "Nb 2.27 12.23 4.28", "Nb 0.58 14.43 4.55", "Nb 2.11 0.21 5.04", "Nb 0.41 2.53 5.33", "Nb 2.08 4.79 5.64", "Nb 0.48 7.13 5.98", "Nb 2.15 9.56 6.31", "Nb 0.48 11.89 6.64", "Nb 2.12 14.12 6.96", "Nb 0.48 16.42 7.32", "Nb 2.18 2.21 7.70", "Nb 0.56 4.45 7.96", "Nb 2.20 6.78 8.23", "Nb 0.47 9.21 8.52", "Nb 1.99 11.54 9.01", "Nb 0.32 13.77 9.33", "Nb 2.08 16.12 9.58", "Nb 0.62 1.93 10.12", "Nb 2.34 4.15 10.34", "Nb 0.67 6.46 10.52", "Nb 2.19 8.85 10.66", "Nb 0.15 11.23 11.45", "Nb 1.80 13.48 11.68", "Nb 0.27 15.85 11.77", "Nb 2.40 1.74 12.65", "Nb 0.81 3.97 12.77", "Nb 2.47 6.27 12.81", "Nb 0.80 8.69 12.83", "Nb 1.60 15.82 13.97", "Nb 3.25 13.42 14.00", "Nb 1.55 11.16 14.16", "Nb 2.75 8.75 15.00", "Nb 0.96 6.34 15.09", "Nb 2.56 4.04 15.22", "Nb 0.96 1.82 15.39", "Nb 2.96 15.99 16.17", "Nb 1.41 13.65 16.33", "Nb 3.02 11.41 16.62", "Nb 1.19 9.05 17.14", "Nb 2.73 6.62 17.39", "Nb 1.04 4.29 17.63", "Nb 2.73 2.09 17.89", "Nb 1.20 16.31 18.38", "Nb 2.89 13.99 18.68", "Nb 1.22 11.73 18.98", "Nb 2.82 9.39 19.32", "Nb 1.15 6.96 19.65", "Nb 2.82 4.63 19.98", "Nb 1.18 2.40 20.31", "Nb 2.83 0.10 20.66", "Nb 1.12 14.31 21.05", "Nb 2.74 12.07 21.31", "Nb 1.10 9.74 21.57", "Nb 2.84 7.31 21.86", "Nb 1.31 4.98 22.35", "Nb 2.98 2.75 22.68", "Nb 1.23 0.40 22.92", "Nb 2.68 14.58 23.47", "Nb 0.96 12.37 23.68", "Nb 2.64 10.06 23.87", "Nb 1.12 7.66 24.00", "Nb 3.15 5.29 24.80", "Nb 1.51 3.04 25.03", "Nb 3.03 0.67 25.11", "Nb 0.90 14.78 26.00", "Nb 2.50 12.55 26.11", "Nb 0.84 10.25 26.15", "Nb 2.50 7.82 26.17"]}, "notes_on_the_results": {"doubts": ["With all its atoms free, the cleaved cell's thin grains or its second boundary changed, and r²SCAN's work of separation was 3.88 J/m². So the half of it around that boundary was held, which can leave the work a few per cent high.", "On the final mesh the cleaved cell has a force of 0.3 eV/Å left, counting its held atoms.", "The grains are distorted even in their middles (an atom's neighbours lie up to 0.13 Å from their places), so the two boundaries interact. ", "Its other forms may differ from it only in their grains' thickness."]}, "run_times": ["search for the boundary's low forms, on the learned potential NEP89 (in LAMMPS) and the learned potential PET-MAD, 2 runs: 329 to 408 s each on 16 vCPUs (AMD EPYC).", "r²SCAN relaxation of the bulk, in our DFT code (1 atoms): 16 s on 16 vCPUs (AMD EPYC).", "r²SCAN relaxation of one form of the boundary, with single points of it and of the perfect crystal, in our DFT code, 4 runs (78 to 88 atoms): 333 to 958 s each on 16 vCPUs (AMD EPYC, AMD EPYC 9755, Intel Xeon, Intel Xeon 6975P-C).", "r²SCAN single points of the bicrystal and the perfect crystal, in our DFT code (80 atoms): 3,521 s on 16 vCPUs (Intel Xeon).", "search for the weakest cut, on the learned potential PET-MAD, 2 runs (80 atoms): 54 to 57 s each on 16 vCPUs (AMD EPYC, Intel Xeon).", "r²SCAN relaxation and single point of the cleaved cell, in our DFT code (80 atoms): 1,222 s on 16 vCPUs (AMD EPYC).", "r²SCAN relaxation and single point of the cleaved cell, in our DFT code, 2 runs (43 to 80 atoms): 42 to 52 s each on one H100.", "PBEsol relaxation of the bulk, in our DFT code (1 atoms): 12 s on 16 vCPUs (AMD EPYC).", "PBEsol single points of the bicrystal and the perfect crystal, in our DFT code (80 atoms): 24 s on one H100.", "PBEsol single point of the cleaved cell, in our DFT code (80 atoms): 38 s on one H100.", "RPBE relaxation of the bulk, in our DFT code (1 atoms): 12 s on 16 vCPUs (AMD EPYC).", "RPBE single points of the bicrystal and the perfect crystal, in our DFT code (80 atoms): 31 s on one H100.", "RPBE single point of the cleaved cell, in our DFT code (80 atoms): 27 s on one H100.", "r²SCAN single points of the bicrystal and the perfect crystal, in our DFT code, 2 runs (78 to 88 atoms): 38 to 41 s each on one H100.", "search for the perfect crystal's weakest flat cut, on the learned potential PET-MAD (43 atoms): 24 s on 8 vCPUs (AMD EPYC)."]}